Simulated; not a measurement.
{"formula": "Zn4TeSe3", "space_group": "P-43m", "property": "point defect", "of": {"defect": "Se vacancy"}, "method": {"name": "DD-RSH-CAM supercell at one k-point, with the atoms relaxed from where r²SCAN+rVV10 left them after a search in PBEsol, and corrected for its size, with r²SCAN+rVV10's changes of energy in a larger supercell of 96 atoms", "program": "VASP 6.6.1, with our DFT code for the band gap and the permittivities, and pydefect 0.10.1 for the correction", "known_error": "Seven anion vacancies' levels were 0.2 eV from measured ones on average; those tests had no larger supercell and no relaxation in the hybrid."}, "notes": ["Charges from +2 to −4 were calculated, in a supercell of 48 atoms whose images lie 10.0 Å apart. There, at one mean-value k-point, away from Γ, VASP relaxed 19 defect structures with PBEsol, and then, with r²SCAN+rVV10, the best at each charge that the defect held. A relaxation stops, often at its first step in the second functional, once it is predicted to gain under 4 meV more in the first or 8 meV in the second, and that gain is counted. One that runs out of steps may have up to 50 meV left. The size correction (after Kumagai and Oba) uses a static permittivity of 9.7.", "The remaining notes are on the crystal's structure and ground state.", "The gap in r²SCAN+rVV10 is typically 20 to 30% too narrow, by our tests.", "With spin–orbit coupling a gap in r²SCAN+rVV10 is usually too narrow, so it needn't be nearer the real one than the gap without."], "values": {"host_band_gap_eV": 2.61, "stable_charges": [2, 0, -2], "further_charges_may_be_stable": true, "transition_levels": [{"charges": "+2/0", "above_valence_band_eV": 1.32, "below_conduction_band_eV": 1.29}, {"charges": "0/-2", "above_valence_band_eV": 2.14, "below_conduction_band_eV": 0.47}]}, "structure": {"cell": {"a": 5.754}, "sites": [["Zn", "4e", 0.2591, 0.2591, 0.2591], ["Te", "1a", 0, 0, 0], ["Se", "3c", 0, 0.5, 0.5]], "relaxed_in": "r²SCAN+rVV10", "starting_structure": "an ordered model of a disordered alloy, made by putting other elements into a structure from the Materials Project or the Crystallography Open Database and relaxing it with the learned potential PET-OMat"}, "ground_state": {"method": "r²SCAN+rVV10", "program": "our DFT code", "energy_above_hull_meV_per_atom": 20, "magnetic_order": "none"}, "notes_on_the_results": {"notes": ["VASP then relaxed the perfect cell and seven of the defect's structures in DD-RSH-CAM, on the same lattice but without dispersion forces. The perfect cell's atoms moved by up to 0.02 Å, which gained 0.01 eV, and the defect's structures were given the same moves beforehand. The valence-band top is the perfect cell's highest level, moved by r²SCAN's step from its k-point to the true top. The gap of 2.61 eV is DD-RSH-CAM's by our DFT code on r²SCAN's structure, less the 0.04 eV by which relaxing narrowed it at the cell's k-point. These values leave out spin–orbit coupling, which narrows the ground state's gap by 0.17 eV. DD-RSH-CAM's share of exact exchange falls from 100% at short range to 15% at long range, which is the inverse of the crystal's electronic permittivity, and is half way between at 0.4 Å.", "With r²SCAN+rVV10, VASP also relaxed the states that are stable or nearly so in a larger supercell, of 96 atoms whose images lie 14.1 Å apart, and corrected them likewise. That changed their energies by +0.02 eV at +2, +0.03 eV at +1, −0.03 eV at 0, −0.01 eV at −1 and +0.04 eV at −2. DD-RSH-CAM wasn't run in that cell, and its energies at those charges are given the same changes.", "As the Fermi level rises through the gap, the defect's charge goes from +2 to 0, then −2. (+2/0) lies 1.32 eV above the valence-band top and 1.29 eV below the conduction-band bottom. It takes more than one electron at once (negative U), and there the charge +1 lies 0.39 eV higher. (0/−2) lies 2.14 eV above the valence-band top and 0.47 eV below the conduction-band bottom. It takes more than one electron at once, but there the charge −1 lies 0.01 eV higher, so near that a negative U isn't shown.", "Counting from the valence-band top, the study from r²SCAN+rVV10's energies, in HSE06's gap of 2.1 eV, has (+2/0) at 1.02 eV; (0/−2) at 1.72 eV. That puts (+2/0) 1.11 eV and (0/−2) 0.40 eV below HSE06's conduction-band bottom.", "At a charge of +2, its 4 nearest Zn (at first 2.46 Å away) move about 0.65 Å outwards. At a charge of 0, its 4 nearest Zn (at first 2.46 Å away) move by up to 0.5 Å outwards and 0.6 Å inwards. At a charge of −2, its 4 nearest Zn (at first 2.46 Å away) move about 0.45 Å inwards.", "The defect's own relaxation in DD-RSH-CAM gained 0.02 eV at +2, 0.02 eV at +1, 0.05 eV at 0, 0.04 eV at −1, 0.04 eV at −2, 0.05 eV at −3 and 0.05 eV at −4.", "The following capture's numbers are only for information, and aren't settled, since one of its two states isn't counted as stable. At a charge of +1 the defect can capture an electron from the conduction-band bottom, which frees 1.68 eV. The atoms then move, by 18.3 amu^½ Å in mass-weighted distance, and give 0.97 eV to phonons, so the emission peaks at 0.71 eV. Of that relaxation, 0.08 eV is the correction for the cell's size, mostly for the ions' polarisation beyond it. The motion and its forces are only those within the cell. By the forces that set off that motion, the phonons' mean energy is 15 meV, and so the Huang–Rhys factor is 63. That makes the band 0.29 eV wide at half its height in the cold, and 0.53 eV at 300 K. The two states' parabolas cross 0.13 eV up, which is the classical barrier to capture without light. Any error in DD-RSH-CAM's gap passes into these energies. This capture is at the level (+1/0), 0.93 eV above the valence-band top and 1.68 eV below the conduction-band bottom. That isn't among the levels above, since the state at a charge of +1 misses being stable by 0.39 eV where it comes nearest. In that state, with one unpaired electron and 50% of the atoms' spin on two Zn, its 4 nearest Zn (at first 2.46 Å away) move by up to 0.6 Å outwards and 0.2 Å inwards."]}, "run_times": {"this_property": ["Our DFT code, r²SCAN DFPT permittivity and Born charges with their ground state (8 atoms, 5×5×5 k-mesh, 7×7×7 k-mesh for the density and further k-points of its own for the field's response): 69 s on 4 vCPUs (AMD EPYC).", "Our DFT code, RPA@r²SCAN dielectric matrix at one q-point with its ground state (8 atoms, 4 k-points, 795 empty bands, 150 eV screening cutoff): 10 s on 16 vCPUs (AMD EPYC).", "Our DFT code, DD-RSH-CAM single point (8 atoms, 54 k-points): 24 s on 16 vCPUs (AMD EPYC).", "Our DFT code, r²SCAN single point, 2 runs (8 atoms): 8 s (54 k-points) and 8 s (256 k-points) on 4 vCPUs (AMD EPYC).", "Our DFT code, r²SCAN single point with band energies, 3 runs (8 atoms): from 7 s (54 k-points, bands at 3 k-points) to 10 s (54 k-points, bands at 36 k-points) on 4 vCPUs (AMD EPYC), summing to 25 s.", "Our DFT code, HSE06 single point (8 atoms, 54 k-points): 17 s on 16 vCPUs (AMD EPYC).", "Our DFT code, r²SCAN DFPT Γ-point phonons, permittivity and Born charges with their ground state (8 atoms, 5×5×5 k-mesh, 7×7×7 k-mesh for the density and further k-points of its own for the field's response): 40 s on 16 vCPUs (AMD EPYC).", "pydefect, finite-size charge corrections, 36 runs: 1 to 3 s each on 4 vCPUs, summing to 75 s.", "Its runs, timed or not, include those on the perfect crystal, and the semilocal search for the defect's structures."]}}